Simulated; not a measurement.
{"formula": "Y2HfAlN", "space_group": "P4/mmm", "property": "relaxed structure and formation energy", "method": {"name": "r²SCAN", "program": "dft", "known_error": "On compounds other than oxides and halides in our tests, it missed measured formation enthalpies by 0.06 eV per atom and volumes by 1.6% on average. Its competing phases and elements may have used any of our builds. Put on one zero, their energies agreed within 0.13 meV per atom in nine of ten, but about one magnetic run in fifty ended in another state."}, "notes": ["A learned potential took the relaxation's first steps, and DFT finished it. No distortion of lower symmetry was looked for, except any that an order of spins or orbitals brings, so the crystal may be unstable against one.", "The values with spin–orbit coupling rest on a further run, with no atom moved. All the others leave it out.", "The hull is built from a list of measured and predicted phases of these elements, in the same method. Most of those were relaxed by a learned potential and then loosely by DFT, which in a few left the potential's cell as it was.", "In our tests the cohesive energies of 22 transition metals missed by 0.4 eV per atom on average, and a compound carries its elements' errors in proportion.", "The states at the Fermi level are averaged over about 0.1 eV.", "Our list of phases has no other structure of this formula, so none was compared."], "structure": {"cell": {"a": 4.787, "c": 4.373}, "sites": [["Y", "2e", 0, 0.5, 0.5], ["Hf", "1a", 0, 0, 0], ["Al", "1c", 0.5, 0.5, 0], ["N", "1b", 0, 0, 0.5]], "relaxed_in": "r²SCAN", "before_relaxation": {"source": "a calculated one from the Alexandria database", "space_group": "P4/mmm", "cell": {"a": 4.806, "c": 4.382}, "sites": [["Y", "2e", 0, 0.5, 0.5], ["Hf", "1a", 0, 0, 0], ["Al", "1c", 0.5, 0.5, 0], ["N", "1b", 0, 0, 0.5]]}}, "values": {"formation_energy_eV_per_atom": -0.941, "energy_above_hull_meV_per_atom": 115, "cohesive_energy_eV_per_atom": 5.54, "band_gap_eV": 0.0, "states_at_fermi_level_per_eV_per_atom": 0.67, "unenhanced_sommerfeld_coefficient_mJ_per_K2_per_mol_of_atoms": 1.58, "density_g_per_cm3": 6.58, "volume_Å3_per_atom": 20.04, "magnetic_order": "none", "formation_energy_with_spin_orbit_eV_per_atom": -0.94, "band_gap_with_spin_orbit_eV": 0.0, "states_at_fermi_level_with_spin_orbit_per_eV_per_atom": 0.68, "dimensions_of_bonding": 3, "is_polar": false, "nearest_neighbours_Å": {"Hf–N": 2.19, "Y–N": 2.39, "Y–Al": 3.24}, "neighbours": {"Y": "2 N at 2.39 Å (180° apart), 4 Hf at 3.24 Å, 4 Al at 3.24 Å and 4 Y at 3.38 Å", "Hf": "2 N at 2.19 Å (180° apart), 8 Y at 3.24 Å and 4 Al at 3.38 Å", "Al": "8 Y at 3.24 Å and 4 Hf at 3.38 Å [cuboctahedron]", "N": "2 Hf at 2.19 Å and 4 Y at 2.39 Å [NHf₂Y₄ octahedron]"}, "lowest_mixture_of_other_formulas": [{"formula": "Y3AlN", "space_group": "Pm-3m", "share_of_atoms": 0.667, "formation_energy_eV_per_atom": -1.059, "structure_is_by_analogy": true}, {"formula": "Hf3AlN", "space_group": "Cmcm", "share_of_atoms": 0.333, "formation_energy_eV_per_atom": -1.051, "structure_is_from": "the Materials Project"}], "energy_above_that_mixture_meV_per_atom": 115}, "notes_on_the_results": {"notes": ["The formation energy is relative to hcp Y (ferromagnetic in r²SCAN, unlike the real metal; the moments lower that metal by about 40 meV per Y atom), hcp Hf, fcc Al and N₂ molecules.", "No lower state came from starting with parallel or opposed spins. The first, coarse run had moments, which died in the relaxation."]}, "run_times": {"relaxation_and_ground_state": ["The learned potential PET-MAD, first guess at the structure, which DFT may not use (5 atoms): 13 s on 4 vCPUs (AMD EPYC).", "r²SCAN single point, 12 runs: from 7 s (5 atoms, 320 k-points, light settings) to 32 s (10 atoms, 160 k-points, spin-polarised, light settings) on 4 vCPUs (Intel Xeon), summing to 2.8 min.", "r²SCAN relaxation, 2 runs (5 atoms, 360 k-points, spin-polarised, 4 steps): 24 to 25 s each on 4 vCPUs (Intel Xeon).", "r²SCAN single point with band energies (5 atoms, 432 k-points, bands at 210 k-points): 19 s on 4 vCPUs (Intel Xeon).", "r²SCAN single point with density of states (5 atoms, 250 k-points, 2,000-point k-mesh for the density of states): 20 s on 4 vCPUs (Intel Xeon).", "r²SCAN+SOC single point with density of states (5 atoms, 250 k-points, 2,000-point k-mesh for the density of states): 13 s on 16 vCPUs (Intel Xeon).", "Together these used 21 vCPU-minutes."]}}